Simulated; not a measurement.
{"formula": "Rb2CuPdF6", "space_group": "I4/mmm", "property": "refractive index and optical absorption", "method": {"name": "r²SCAN by independent particles, moved to HSE06's gap, without excitons, local fields, phonons or spin–orbit coupling", "program": "dft", "known_error": "We have no test on magnets, and in our tests on 54 other crystals with direct gaps over 1.2 eV, it missed the refractive index measured below the gap by 3% on average."}, "notes": ["The onsets share the error of HSE06's gap. In our tests on 44 magnetic insulators of 3d metals, HSE06 missed the measured gap, mostly an edge of absorption, by 0.7 eV on average, and was usually too wide.", "The remaining notes are on the crystal's structure and ground state.", "r²SCAN can choose the wrong magnetic order, or give one to a crystal that really has none."], "caution": "Some of these results are doubtful; see the notes after them.", "structure": {"cell": {"a": 5.813, "c": 8.774}, "sites": [["Rb", "4d", 0, 0.5, 0.25], ["Cu", "2a", 0, 0, 0], ["Pd", "2b", 0, 0, 0.5], ["F", "4e", 0, 0, 0.2567], ["F", "8h", 0.2345, 0.2345, 0]], "relaxed_in": "r²SCAN", "starting_structure": "a calculated one from the Materials Project"}, "values": {"refractive_index_at_long_wavelengths": 1.78, "electronic_permittivity": 3.16, "refractive_index_at_589_nm": 1.86, "refractive_index_at_589_nm_by_polarisation": {"across c": 1.89, "along c": 1.79}, "birefringence_at_long_wavelengths": 0.072, "birefringence_at_589_nm": 0.095, "abbe_number": 11, "onset_of_direct_absorption_at_1_per_μm_eV": 3.48, "onset_above_band_gap_eV": 0.26, "onset_of_direct_absorption_at_10_per_μm_eV": 3.58, "direct_absorption_at_589_nm_per_μm": 0, "efficiency_of_an_ideal_solar_cell_0.5_μm_thick_by_direct_absorption_percent": 1.2}, "ground_state": {"method": "r²SCAN", "program": "dft", "energy_above_hull_meV_per_atom": 9, "magnetic_order": "antiferromagnetic"}, "notes_on_the_results": {"notes": ["Every transition is moved up by 2.38 eV, which makes the least direct gap 3.48 eV, as in HSE06. The band gap in HSE06 is 3.22 eV, and without phonons nothing is absorbed between the two.", "The transition across r²SCAN's least direct gap is weak: its Kane energy 2|p|²/m is 0.38 eV, as a mean over polarisations (0.57 across c and 0.00 along c). The first transition at that point whose mean Kane energy is 1 eV or more lies 0.90 eV higher. But absorption is strong just above that gap, so the transition across the least direct gap doesn't describe the edge.", "Some polarisation reaches 1 per μm at 3.48 eV, and at 3.88 eV all of them do, a spread of 0.40 eV. By axis, it is first reached at 3.48 eV across c and 3.88 eV along c.", "Up to 10 eV, the mean ε₂, smoothed by 0.1 eV, has peaks of 5.4 at 4.4 eV, 2.5 at 5.3 eV, 1.2 at 8.8 eV and 0.88 at 9.5 eV.", "The shift exceeds the gap that it corrects, so the strength of the absorption near the edge is uncertain. Where that absorption is strong, the index is uncertain too, even at long wavelengths. In a magnet one shift for all transitions is crude, and those within an ion's own shell, which colour many such crystals, are missing.", "The remaining notes are on the crystal's structure and ground state.", "The crystal's relaxation began in space group Fm-3m with 10 atoms in the primitive cell, and didn't keep that symmetry.", "Against the structure on which the magnetic orders were first compared, the lowest one's relaxation strains the crystal by up to 4.9% and shifts atoms by up to 0.12 Å.", "Without a U, the gap in r²SCAN of a compound with moments on an open d shell can be several times too narrow."]}, "run_times": {"this_property": ["HSE06 single point with band energies (20 atoms, 32 k-points, bands at 1 k-point, spin-polarised): 50 s on 16 vCPUs (Intel Xeon).", "r²SCAN single point with independent-particle optics (20 atoms, 150 k-points, 75-point k-mesh for the optics, 170 bands, k·p interpolation between the k-points, spin-polarised): 57 s on 16 vCPUs (Intel Xeon).", "r²SCAN single point with independent-particle optics (20 atoms, 150 k-points, 1 k-point for the optics, 37 empty bands, spin-polarised): 58 s on 16 vCPUs (Intel Xeon).", "Together these used 44 vCPU-minutes."]}}